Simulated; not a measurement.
{"formula": "BaPtCu", "space_group": "P-6m2", "property": "Bader charges", "method": {"name": "r²SCAN, with Bader's analysis of the density", "program": "our DFT code", "known_error": "In our tests on over 100 crystals, our DFT code's and VASP's mean charges of an element differed by 0.01 e in the median, and by about 0.3 e at most, in perchlorates, where our DFT code's match a calculation with all the electrons."}, "notes": ["A Bader charge is not an oxidation state: in a salt it's usually smaller, and in an alloy it also counts how the atoms share the space.", "Our own script averages the atoms' charges, and gives any maximum of the density on a bond between two like atoms of a non-metal or metalloid to those atoms.", "Electrons between the atoms, as in an electride, count as an atom's unless the density has a maximum there.", "The values leave out spin–orbit coupling."], "values": {"mean_charges_e": {"Ba": 1.3, "Pt": -1.16, "Cu": -0.14}, "mean_basin_volumes_Å3": {"Ba": 26.0, "Pt": 29.6, "Cu": 18.5}}, "structure": {"cell": {"a": 4.355, "c": 4.509}, "sites": [["Ba", "1a", 0, 0, 0], ["Pt", "1d", "1/3", "2/3", 0.5], ["Cu", "1f", "2/3", "1/3", 0.5]], "relaxed_in": "r²SCAN", "starting_structure": "a calculated one from the Alexandria database"}, "ground_state": {"method": "r²SCAN", "program": "our DFT code", "energy_above_hull_meV_per_atom": 82, "magnetic_order": "none"}, "run_times": {"this_property": ["Our DFT code, r²SCAN single point with Bader charges (3 atoms, 15×15×15 k-mesh): 23 s on 4 vCPUs (Intel Xeon)."]}}